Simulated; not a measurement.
{"formula": "Ba5Ta4O15", "space_group": "P-3m1", "property": "infrared spectrum", "method": {"name": "r²SCAN, from the harmonic vibrations at Γ and the Born charges", "program": "dft", "known_error": "In our tests of r²SCAN on 200 measured infrared and Raman lines of 41 crystals, half of the frequencies were within 1.6% and nine in ten within 7%, soft ones worst, but no intensity was compared with a measurement."}, "notes": ["By symmetry, the optical modes are 8A1g + 10Eg, seen in Raman spectra alone; 10A2u + 13Eu, seen in infrared spectra alone; and 3A1u + 2A2g, seen in neither.", "The lines are at their harmonic, transverse frequencies. Stability away from Γ wasn't calculated. Only some are described one by one, mostly the strongest. Intensities are areas, averaged over directions and for a mole of the formula as it's written. A relative one has the largest as 100. Brackets give the direction of the field that is absorbed. Only the main shares of the kinetic energy are given. A line with no motion named may still stretch bonds.", "The values leave out spin–orbit coupling.", "The remaining notes are on the crystal's structure and ground state.", "In a wide-gap oxide of Ti, V, Nb, Ta, Mo or W, the gap in r²SCAN is typically 0 to 15% below the measured edge of absorption, by our tests.", "With spin–orbit coupling a gap in r²SCAN is usually too narrow, so it needn't be nearer the real one than the gap without."], "structure": {"cell": {"a": 5.8, "c": 11.849}, "sites": [["Ba", "1a", 0, 0, 0], ["Ba", "2d", "1/3", "2/3", 0.2114], ["Ba", "2d", "1/3", "2/3", 0.5679], ["Ta", "2c", 0, 0, 0.3137], ["Ta", "2d", "1/3", "2/3", 0.8962], ["O", "3e", 0.5, 0, 0], ["O", "6i", 0.1633, 0.8367, 0.3859], ["O", "6i", 0.1689, 0.8311, 0.8093]], "relaxed_in": "r²SCAN", "starting_structure": "a measured one from the Crystallography Open Database"}, "values": {"infrared_active_lines": 23, "strongest_line_cm-1": 183, "its_intensity_km_per_mol": 7529, "total_intensity_km_per_mol": 27615, "highest_polar_longitudinal_frequency_cm-1": 867, "lines": [{"frequency_cm-1": 66, "symmetry": "Eu (⊥ c)", "relative_intensity": 8, "raman_active": false, "kinetic_energy": "Ba 74%, Ta 17%"}, {"frequency_cm-1": 135, "symmetry": "Eu (⊥ c)", "relative_intensity": 40, "raman_active": false, "kinetic_energy": "Ba 58%, O 29%"}, {"frequency_cm-1": 183, "symmetry": "Eu (⊥ c)", "relative_intensity": 100, "raman_active": false, "kinetic_energy": "O 52%, Ta 45%", "motion": "stretches Ta–O"}, {"frequency_cm-1": 239, "symmetry": "Eu (⊥ c)", "relative_intensity": 20, "raman_active": false, "kinetic_energy": "O 87%"}, {"frequency_cm-1": 308, "symmetry": "A2u (∥ c)", "relative_intensity": 46, "raman_active": false, "kinetic_energy": "O 79%, Ta 17%"}, {"frequency_cm-1": 508, "symmetry": "Eu (⊥ c)", "relative_intensity": 20, "raman_active": false, "kinetic_energy": "O 100%", "motion": "stretches Ta–O"}, {"frequency_cm-1": 560, "symmetry": "Eu (⊥ c)", "relative_intensity": 38, "raman_active": false, "kinetic_energy": "O 98%", "motion": "stretches Ta–O"}, {"frequency_cm-1": 567, "symmetry": "A2u (∥ c)", "relative_intensity": 38, "raman_active": false, "kinetic_energy": "O 96%", "motion": "stretches Ta–O"}, {"frequency_cm-1": 694, "symmetry": "Eu (⊥ c)", "relative_intensity": 36, "raman_active": false, "kinetic_energy": "O 92%", "motion": "stretches Ta–O"}, {"frequency_cm-1": 863, "symmetry": "A2u (∥ c)", "relative_intensity": 1, "raman_active": false, "kinetic_energy": "O 98%", "motion": "stretches Ta–O"}], "all_absorbing_lines_cm-1": [66, 100, 108, 120, 123, 135, 139, 147, 177, 183, 239, 281, 308, 359, 419, 421, 425, 508, 560, 567, 694, 805, 863], "their_relative_intensities": [8, 6, 0, 1, 0, 40, 7, 0, 1, 100, 20, 2, 46, 0, 0, 0, 1, 20, 38, 38, 36, 2, 1]}, "ground_state": {"method": "r²SCAN", "program": "dft", "energy_above_hull_meV_per_atom": 0, "magnetic_order": "none"}, "notes_on_the_results": {"notes": ["The Born charges, as means over directions and each element's atoms, are 2.86 for Ba, 6.36 for Ta and −2.65 for O."]}, "run_times": {"this_property": ["r²SCAN DFPT Γ-point phonons, permittivity and Born charges with their ground state (24 atoms, 36 k-points, 48-point k-mesh for the field's response in a reduced basis): 24 min on 16 vCPUs (Intel Xeon)."]}}